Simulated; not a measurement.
{"formula": "Sc2O2(SeO3)", "space_group": "P2_1/c", "property": "surface energy and band edges", "of": {"face": "(2 1 -1)", "termination": "OSe (out of Sc2OSe), with O at 0.76 Å, half a plane of O at 0.97 Å, half a plane of O at 1.23 Å, O at 1.78 Å, 2 O at 1.92 Å, O at 2.04 Å, 2 Sc (out of Sc2OSe) at 2.26 Å and Sc2OSe at 2.45 Å beneath it as cut"}, "method": {"name": "r²SCAN on a slab, with HSE06 for the band edges that are marked so", "program": "dft", "known_error": "In our tests on ten faces, ionisation energies were on average 0.4 eV off in HSE06 and 0.8 in r²SCAN, and up to 1.1 and 1.7 too low (MgO), and seven faces' affinities 0.3 and 0.4 eV off on average, and up to 0.9 and 1.2; the surface energy is untested."}, "notes": ["The band edges are the crystal's own, and leave out the face's states in the gap.", "The cut isn't flat, but goes round some atoms.", "The cut breaks 10.3 Sc–O (2.05 to 2.26 Å) bonds per nm², for the two new faces together.", "The slab is bare and stoichiometric. A learned potential (PET-OMat) chose its cut and starting positions, from which r²SCAN relaxed it, with its middle held. A reconstruction may have been missed.", "The remaining notes are on the crystal's structure and ground state.", "The gap in r²SCAN is typically 20 to 30% too narrow, by our tests."], "caution": "Some of these results are doubtful; see the notes after them.", "structure": {"cell": {"a": 7.9, "b": 5.277, "c": 11.22, "beta": 113.14}, "sites": [["Sc", "4e", 0.0191, 0.0453, 0.1503], ["Sc", "4e", 0.1984, 0.0199, 0.4989], ["Se", "4e", 0.4047, 0.109, 0.8346], ["O", "4e", 0.0365, 0.7498, 0.5323], ["O", "4e", 0.1118, 0.6386, 0.8209], ["O", "4e", 0.2584, 0.1394, 0.9145], ["O", "4e", 0.2672, 0.2341, 0.6867], ["O", "4e", 0.4531, 0.6473, 0.1008]], "relaxed_in": "r²SCAN", "starting_structure": "a calculated one from the Materials Cloud three-dimensional crystals database, as copied in the data set Massive Atomic Diversity", "slab": {"atoms": 192, "thickness_A": 19.0, "surface_cell": {"a": 12.1, "b": 12.4, "gamma": 65.1}}}, "values": {"surface_energy_J_per_m2": 0.78, "ionisation_energy_eV": 6.95, "electron_affinity_eV": 2.25, "ionisation_energy_hse06_eV": 7.62, "electron_affinity_hse06_eV": 1.8, "gap_at_face_eV": 4.48, "filled_surface_states_above_valence_top_eV": 0.21, "tensile_surface_stress_averaged_over_directions_N_per_m": 0.2, "outer_atoms_move_out_from_slab_middle_A": {"O": -1.17, "Se": -0.32}}, "ground_state": {"method": "r²SCAN", "program": "dft", "energy_above_hull_meV_per_atom": 0, "magnetic_order": "none"}, "notes_on_the_results": {"notes": ["Relaxing moves O atoms by up to 1.5 Å, so the values are of a face that has rearranged, and may no longer end as it was cut."]}, "run_times": {"this_property": ["The learned potential PET-OMat, first guess at the structure, which DFT may not use (32 atoms): 12 s on 4 vCPUs (AMD EPYC).", "The learned potential PET-OMat, screening and relaxations of candidate slabs, 3 runs (at most 128 atoms): from 4.0 min (1 face) to 19 min (15 faces) on 16 vCPUs (AMD EPYC), summing to 28 min.", "r²SCAN relaxation in a fixed cell (64 atoms, 8 k-points, cell with vacuum, 5 steps): 2.1 min on 4 vCPUs (Intel Xeon 6975P-C).", "r²SCAN relaxation in a fixed cell, 3 runs (cell with vacuum): from 62 s (96 atoms, 8 k-points, 4 steps) to 5.1 min (192 atoms, 4 k-points, 6 steps) on 16 vCPUs (Intel Xeon), summing to 7.7 min.", "r²SCAN relaxation in a fixed cell (128 atoms, 4 k-points, cell with vacuum, 5 steps): 6 s on one H100 GPU.", "r²SCAN single point, 5 runs: from 30 s (32 atoms, 32 k-points) to 5.5 min (128 atoms, 4 k-points, cell with vacuum) on 4 vCPUs, summing to 8.4 min.", "r²SCAN single point, 5 runs (cell with vacuum): from 10 s (64 atoms, 6 k-points) to 2.1 min (192 atoms, 4 k-points) on 16 vCPUs, summing to 4.9 min.", "r²SCAN single point with band energies, 2 runs (cell with vacuum): 2.6 min (192 atoms, 4 k-points, bands at 14 k-points) and 2.8 min (96 atoms, 8 k-points, bands at 18 k-points) on 16 vCPUs.", "r²SCAN single point with band energies, 2 runs (32 atoms, bands at 1 k-point): 20 s (12 k-points) and 23 s (18 k-points) on 4 vCPUs (Intel Xeon).", "HSE06 single point with band energies (32 atoms, 12 k-points, bands at 1 k-point): 22 s on 16 vCPUs (AMD EPYC).", "HSE06 single point, 2 runs (cell with vacuum): 66 s (64 atoms, 6 k-points) and 3.2 min (128 atoms, 1 k-point) on 16 vCPUs.", "Together these used 14 vCPU-hours and 6 s of an H100.", "These runs were for 3 cuts of its faces together."]}}